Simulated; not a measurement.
{"formula": "Ba4InIr3O12", "space_group": "C2/m", "property": "surface energy and work function", "of": {"face": "(1 1 0)", "termination": "half a plane of In, with Ba at 0.64 Å, O at 0.72 Å, 2 O at 1.14 Å, BaO at 1.39 Å and 2 O at 1.90 Å beneath it as cut"}, "method": {"name": "r²SCAN on a slab", "program": "dft", "known_error": "In our r²SCAN tests on four faces of Fe and Ni, work functions were 0.25 to 1.0 eV too low, and Fe's mean surface energy matched measurement; other magnets' are untested."}, "notes": ["The slab was started in the crystal's magnetic order, and no other was tried at the face.", "The surface stress is rough: in our test on one face of a metal, it went from 0.8 to 1.9 N/m with the mesh and the thickness.", "The moments are sizes, for each element's outermost atoms, however deep those lie. Each is within a sphere whose radius is about 0.4 of its atom's shortest bond, so a change in that bond at the face changes the value by that alone.", "The cut leaves half of one plane on each side, and a face that ends in a whole plane can have very different values.", "The cut breaks 24.2 Ba–O (2.82 to 3.11 Å) and 5.2 In–O (2.14 to 2.15 Å) bonds per nm², for the two new faces together.", "The slab is bare and stoichiometric. A learned potential (PET-OMat) chose its cut and starting positions, from which r²SCAN relaxed it. A reconstruction may have been missed, and no other thickness was tried.", "The values leave out spin–orbit coupling.", "The remaining notes are on the crystal's structure and ground state.", "The ground state's band edges weren't searched for again with spin–orbit coupling, so its gap with that may be too wide. The ground state's two gaps alone don't show whether spin–orbit coupling has inverted the bands.", "Without a U, r²SCAN can turn an insulating oxide or halide with moments into a metal.", "The magnetic orders were compared without spin–orbit coupling, which is strong on Ir, and can change which is lowest.", "r²SCAN can give a metal moments that are too large, or that the real one lacks, and can choose the wrong order."], "structure": {"cell": {"a": 10.159, "b": 5.792, "c": 10.41, "beta": 111.26}, "sites": [["Ba", "4i", 0.1295, 0, 0.3806], ["Ba", "4i", 0.2833, 0, 0.8658], ["In", "2a", 0, 0, 0], ["Ir", "2d", 0, 0.5, 0.5], ["Ir", "4i", 0.4223, 0, 0.2395], ["O", "4i", 0.2251, 0, 0.1041], ["O", "4i", 0.3765, 0, 0.6153], ["O", "8j", 0.0212, 0.2584, 0.8623], ["O", "8j", 0.1231, 0.2695, 0.6369]], "relaxed_in": "r²SCAN", "starting_structure": "a guess, made by putting other elements into another crystal's structure, and relaxing or resizing it with learned potentials", "slab": {"atoms": 120, "thickness_A": 14.8, "surface_cell": {"a": 5.85, "b": 19.77, "gamma": 92.1}}}, "values": {"surface_energy_J_per_m2": 0.82, "work_function_eV": 3.66, "tensile_surface_stress_averaged_over_directions_N_per_m": 0.6, "outer_atoms_move_out_from_slab_middle_A": {"In": 0.17}, "moment_within_spheres_of_topmost_atoms_μB": {"Ir": 0.74}, "their_moment_within_spheres_in_the_crystal_μB": {"Ir": 0.47}}, "ground_state": {"method": "r²SCAN", "program": "dft", "energy_above_hull_meV_per_atom": 0, "magnetic_order": "antiferromagnetic"}, "notes_on_the_results": {"notes": ["Another cut of this face gives 0.83 J/m², as the mean of its two sides.", "The remaining notes are on the crystal's structure and ground state.", "The ground state's Fermi level lies about 0.4 eV below a gap of about 0.3 eV, with 4 holes between them for every 40 atoms."]}, "run_times": {"this_property": ["The learned potential PET-OMat, first guess at the structure, which DFT may not use (40 atoms): 9 s on 4 vCPUs (AMD EPYC).", "The learned potential PET-OMat, screening and relaxations of candidate slabs, 5 runs: from 11 s (at most 96 atoms) to 11 min (at most 159 atoms, 8 faces) on 16 vCPUs, summing to 21 min.", "r²SCAN relaxation in a fixed cell, 6 runs (spin-polarised, cell with vacuum): from 2.9 min (40 atoms, 49 k-points, 6 steps) to 25 min (120 atoms, 14 k-points, 9 steps) on 16 vCPUs, summing to 78 min.", "r²SCAN single point, 10 runs (spin-polarised): from 2.8 min (40 atoms, 100 k-points, cell with vacuum) to 16 min (120 atoms, 30 k-points, cell with vacuum) on 16 vCPUs, summing to 88 min.", "Together these used 50 vCPU-hours.", "These runs were for 6 cuts of its faces together."]}}